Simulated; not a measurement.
{"material": "amorphous Ti₀.₇Ga₀.₃O₁.₈₅ on Si", "family": "amorphous insulators on silicon, germanium and other cubic channels", "design": {"channel": "Si", "host": "Ti", "guest": "Ga", "share": 0.3, "nitrogen": 0}, "what": "one periodic stack of amorphous Ti₀.₇Ga₀.₃O₁.₈₅ and Si(001), with two interfaces", "formula": "Ga12Ti28O90Si88", "method": "A stack is periodic, with two abrupt interfaces on Si(001), and has no native oxide, interlayer, hydrogen or fixed charge. The insulator has just enough extra anions to take the electrons of the faces' cut bonds. The insulator was melted and quenched between the faces by the learned potential PET-MAD, with every mass set to 25 u, under restraints that keep the channel whole, its back bonds free of anions, the anions apart and the film unpolarised. Then r²SCAN relaxed it for up to about eight steps at one k-point, with the channel's inner planes held, and lined up the two sides by the potentials at their atoms. The insulator's edges are medians over 6 cells of the glass alone, which PET-MAD quenched and r²SCAN relaxed. They are from PBE0 with 1/ε∞ of exact exchange, in one snapshot of PET-MAD's zero-point and 300 K vibrations. The channel's edges are HSE06's at r²SCAN's lattice, with the valence edge raised as spin–orbit coupling raises r²SCAN's. The code is our DFT code, but for the channel's lattice and spin–orbit shift and the glass's ε∞, which are VASP's.", "check_against_measurements": {"summary": "This method failed its check, against internal photoemission from one group on 12 channels and photoemission from seven groups on silicon. Between channels, a change in the insulator's conduction edge over the channel's valence edge was 0.68 eV off (root mean square), where 0.5 was allowed and predicting no change gives 0.70. A change of insulator was 0.69 eV off for electrons, against 0.64, and 0.87 for holes, against 0.92. Without silica, both were about twice as far off as predicting no change. Against internal photoemission, the conduction edges of insulators other than silica lay 0.5 eV too low on silicon, on average, and 0.5 eV too high on germanium. Barriers for holes were 0.7 eV too high on average, and Al₂O₃'s and HfO₂'s on silicon 0.9 to 2.3 eV too high. Nine of the alloy channels weren't compared, SiGe among them. The channel's gap, which the barrier for electrons subtracts, is unchecked, as are the density, the permittivity and the bonds.", "properties": {}}, "caveats": ["The potential feels no long-range field, and it sets where the ions near the interface end up, and so the interface's dipole. Melting eight pairs again in r²SCAN moved their mean barriers by up to 0.7 eV, and the standard errors leave that out.", "A stack has a gap if r²SCAN gives it over 0.3 eV at its one k-point. The others are averaged in, and the mean is unsound if they are the majority.", "By our own rule, a cell is partly crystallised if its cations' strongest Bragg peak is over half a perfect crystal's. Glassy ones have 0.15 to 0.4 of it, and some lie between.", "The hybrid's gaps of these glasses can miss those of real films by about 2 eV either way. Silica's is 9.9 eV against a measured 8.9 (Afanas'ev and Stesmans, 2000)."], "against_photoemission": "This very pair wasn't compared. In the check's TiO₂ on Si, the barrier for holes is 1.13 eV above one group's measured value. This design may miss by another amount.", "this_stack": {"electron_barrier_ev": 0.278, "hole_barrier_ev": 3.625, "r2scan_gap_at_one_k_point_ev": 0.413}, "mean_of_all_stacks": {"electron_barrier_ev": 0.224, "hole_barrier_ev": 3.679, "percent_with_a_gap": 50.0}, "partly_crystallised": false, "strongest_bragg_peak_of_the_cations": 0.226, "mean_atom_of_the_channel_faces": {"bonds_to_insulator_anions": 2.0, "bonds_to_insulator_cations": 0.0, "bonds_along_the_face": 0.0, "share_with_under_four_bonds": 0.0}, "largest_force_left_ev_angstrom": 0.087, "quench_ps": 14.4, "structure_from_learned_potential": {"lattice_angstrom": [[10.88, 0.0, 0.0], [0.0, 10.88, 0.0], [0.0, 0.0, 30.774]], "sites_fractional": [["Si", 0.9714, 0.9787, 0.4405], ["Si", 0.2711, 0.2735, 0.4399], ["Si", 0.0169, 0.5234, 0.4446], ["Si", 0.2321, 0.7231, 0.4396], ["Si", 0.5066, 0.0191, 0.4412], ["Si", 0.7268, 0.2139, 0.4413], ["Si", 0.4778, 0.4809, 0.4401], ["Si", 0.7647, 0.7694, 0.44], ["Si", 0.1186, 0.3757, 0.3997], ["Si", 0.3717, 0.1274, 0.3962], ["Si", 0.1245, 0.8744, 0.3998], ["Si", 0.3715, 0.6192, 0.395], ["Si", 0.6279, 0.3721, 0.4004], ["Si", 0.8687, 0.1176, 0.3947], ["Si", 0.6177, 0.8746, 0.3982], ["Si", 0.8739, 0.6242, 0.3987], ["Si", 0.9977, 0.2487, 0.3545], ["Si", 0.2471, 0.9988, 0.3543], ["Si", 0.9997, 0.7501, 0.3542], ["Si", 0.2444, 0.495, 0.3527], ["Si", 0.5018, 0.2512, 0.3537], ["Si", 0.7435, 0.9946, 0.352], ["Si", 0.4977, 0.7481, 0.3536], ["Si", 0.7498, 0.498, 0.355], ["Si", 0.125, 0.125, 0.3093], ["Si", 0.375, 0.375, 0.3093], ["Si", 0.125, 0.625, 0.3093], ["Si", 0.375, 0.875, 0.3093], ["Si", 0.625, 0.125, 0.3093], ["Si", 0.875, 0.375, 0.3093], ["Si", 0.625, 0.625, 0.3093], ["Si", 0.875, 0.875, 0.3093], ["Si", 0.0, 0.0, 0.2652], ["Si", 0.25, 0.25, 0.2652], ["Si", 0.0, 0.5, 0.2652], ["Si", 0.25, 0.75, 0.2652], ["Si", 0.5, 0.0, 0.2652], ["Si", 0.75, 0.25, 0.2652], ["Si", 0.5, 0.5, 0.2652], ["Si", 0.75, 0.75, 0.2652], ["Si", 0.125, 0.375, 0.221], ["Si", 0.375, 0.125, 0.221], ["Si", 0.125, 0.875, 0.221], ["Si", 0.375, 0.625, 0.221], ["Si", 0.625, 0.375, 0.221], ["Si", 0.875, 0.125, 0.221], ["Si", 0.625, 0.875, 0.221], ["Si", 0.875, 0.625, 0.221], ["Si", 0.0, 0.25, 0.1768], ["Si", 0.25, 0.0, 0.1768], ["Si", 0.0, 0.75, 0.1768], ["Si", 0.25, 0.5, 0.1768], ["Si", 0.5, 0.25, 0.1768], ["Si", 0.75, 0.0, 0.1768], ["Si", 0.5, 0.75, 0.1768], ["Si", 0.75, 0.5, 0.1768], ["Si", 0.125, 0.125, 0.1326], ["Si", 0.375, 0.375, 0.1326], ["Si", 0.125, 0.625, 0.1326], ["Si", 0.375, 0.875, 0.1326], ["Si", 0.625, 0.125, 0.1326], ["Si", 0.875, 0.375, 0.1326], ["Si", 0.625, 0.625, 0.1326], ["Si", 0.875, 0.875, 0.1326], ["Si", 0.9996, 0.0032, 0.0863], ["Si", 0.2436, 0.2528, 0.0878], ["Si", 0.0036, 0.4998, 0.0878], ["Si", 0.2538, 0.745, 0.0861], ["Si", 0.5036, 0.9954, 0.0867], ["Si", 0.7498, 0.247, 0.0884], ["Si", 0.4984, 0.5007, 0.0893], ["Si", 0.7484, 0.7523, 0.0881], ["Si", 0.1165, 0.3729, 0.0398], ["Si", 0.378, 0.1306, 0.0473], ["Si", 0.1229, 0.8685, 0.0435], ["Si", 0.3824, 0.6177, 0.0401], ["Si", 0.6203, 0.3715, 0.0472], ["Si", 0.8728, 0.1325, 0.0403], ["Si", 0.6226, 0.8642, 0.039], ["Si", 0.8787, 0.6284, 0.046], ["Si", 0.9549, 0.2909, 0.9916], ["Si", 0.2586, 0.998, 0.0071], ["Si", 0.9732, 0.7698, 0.9973], ["Si", 0.2695, 0.4723, 0.998], ["Si", 0.4796, 0.2709, 0.0004], ["Si", 0.7673, 0.9818, 0.9994], ["Si", 0.544, 0.6947, 0.9924], ["Si", 0.7516, 0.4962, 0.0077], ["O", 0.1263, 0.6237, 0.4545], ["O", 0.5232, 0.9605, 0.9054], ["O", 0.3749, 0.3772, 0.4528], ["Ti", 0.6037, 0.639, 0.5247], ["O", 0.3432, 0.3198, 0.7224], ["O", 0.4261, 0.9738, 0.5744], ["O", 0.0875, 0.6524, 0.7195], ["O", 0.4031, 0.28, 0.567], ["Ti", 0.1753, 0.6088, 0.9038], ["O", 0.0121, 0.931, 0.684], ["O", 0.5865, 0.6768, 0.8453], ["O", 0.8168, 0.418, 0.86], ["Ga", 0.5812, 0.1204, 0.9144], ["O", 0.2715, 0.9896, 0.8989], ["Ti", 0.4161, 0.6729, 0.8395], ["O", 0.1367, 0.394, 0.5562], ["O", 0.8501, 0.1109, 0.6521], ["O", 0.9985, 0.7203, 0.9482], ["O", 0.0651, 0.2428, 0.6479], ["O", 0.3592, 0.9173, 0.9802], ["O", 0.3023, 0.5752, 0.8676], ["O", 0.374, 0.3693, 0.9849], ["O", 0.7031, 0.716, 0.4841], ["O", 0.6077, 0.4384, 0.7388], ["O", 0.2136, 0.8602, 0.749], ["Ti", 0.2529, 0.3742, 0.768], ["O", 0.2044, 0.7383, 0.6264], ["Ti", 0.8771, 0.1161, 0.5221], ["O", 0.1955, 0.2177, 0.886], ["O", 0.7487, 0.6845, 0.5668], ["O", 0.0444, 0.6482, 0.5599], ["Ti", 0.783, 0.2686, 0.8376], ["O", 0.8263, 0.6594, 0.8244], ["O", 0.4894, 0.7311, 0.9452], ["O", 0.4412, 0.9741, 0.4855], ["O", 0.9948, 0.9782, 0.9044], ["O", 0.382, 0.5281, 0.6128], ["Ti", 0.9143, 0.2474, 0.6285], ["Ti", 0.3722, 0.8679, 0.5255], ["O", 0.6985, 0.7907, 0.766], ["Ga", 0.0468, 0.3066, 0.8917], ["O", 0.7972, 0.2294, 0.488], ["O", 0.3367, 0.6413, 0.6994], ["Ga", 0.3646, 0.1187, 0.6016], ["O", 0.4853, 0.0782, 0.6448], ["O", 0.8432, 0.2232, 0.7809], ["O", 0.3892, 0.8288, 0.8577], ["Ti", 0.147, 0.0708, 0.9164], ["O", 0.6551, 0.5924, 0.9823], ["Ga", 0.8371, 0.1672, 0.7205], ["O", 0.9831, 0.4715, 0.7968], ["O", 0.8035, 0.7931, 0.6807], ["Ti", 0.9344, 0.5379, 0.8459], ["O", 0.2131, 0.1294, 0.5725], ["Ga", 0.3291, 0.9889, 0.752], ["O", 0.2071, 0.863, 0.5496], ["O", 0.3857, 0.3423, 0.8067], ["Ti", 0.0187, 0.1717, 0.7948], ["Ti", 0.53, 0.3173, 0.7699], ["O", 0.1715, 0.078, 0.9742], ["O", 0.8733, 0.8797, 0.9879], ["Ti", 0.1905, 0.2287, 0.6902], ["O", 0.997, 0.0539, 0.4859], ["Ti", 0.0355, 0.5113, 0.7416], ["O", 0.9389, 0.8681, 0.6004], ["Ti", 0.0559, 0.9454, 0.7442], ["O", 0.6028, 0.9554, 0.8152], ["Ga", 0.8387, 0.7343, 0.7346], ["O", 0.6983, 0.9173, 0.6137], ["O", 0.0011, 0.1266, 0.7332], ["Ti", 0.6272, 0.9469, 0.7545], ["Ti", 0.1035, 0.7896, 0.5849], ["O", 0.7881, 0.9768, 0.5323], ["Ga", 0.3149, 0.2071, 0.8402], ["O", 0.8735, 0.868, 0.4524], ["O", 0.8236, 0.3183, 0.6878], ["O", 0.5461, 0.1858, 0.7335], ["O", 0.2378, 0.7554, 0.9229], ["O", 0.6138, 0.1198, 0.4524], ["Ti", 0.2397, 0.2638, 0.5439], ["O", 0.0562, 0.4689, 0.8852], ["O", 0.4736, 0.7806, 0.6377], ["Ti", 0.7899, 0.8531, 0.5718], ["O", 0.478, 0.9331, 0.7324], ["O", 0.0623, 0.019, 0.8018], ["Ti", 0.3758, 0.8483, 0.9265], ["O", 0.1705, 0.2541, 0.8001], ["O", 0.6303, 0.2888, 0.8135], ["O", 0.9969, 0.2395, 0.9437], ["O", 0.4604, 0.1547, 0.8686], ["O", 0.9563, 0.2144, 0.8519], ["Ti", 0.8673, 0.9303, 0.6595], ["Ga", 0.9679, 0.8056, 0.8969], ["Ti", 0.3536, 0.6731, 0.6423], ["O", 0.7305, 0.0323, 0.9508], ["O", 0.0403, 0.6842, 0.8652], ["O", 0.349, 0.0577, 0.8064], ["O", 0.9209, 0.1941, 0.5711], ["Ga", 0.8254, 0.0167, 0.9009], ["O", 0.2006, 0.5324, 0.7731], ["Ga", 0.5295, 0.9288, 0.6215], ["O", 0.7491, 0.0197, 0.7217], ["Ti", 0.4847, 0.4061, 0.5989], ["O", 0.9637, 0.4798, 0.492], ["O", 0.2076, 0.5211, 0.9538], ["Ti", 0.0046, 0.4893, 0.5504], ["Ti", 0.4615, 0.9861, 0.849], ["O", 0.9517, 0.8326, 0.7611], ["O", 0.7281, 0.1422, 0.8785], ["O", 0.224, 0.2232, 0.4866], ["O", 0.3117, 0.2283, 0.6487], ["Ti", 0.7389, 0.4607, 0.7031], ["O", 0.2335, 0.087, 0.7168], ["O", 0.5266, 0.5411, 0.485], ["Ti", 0.2475, 0.6855, 0.7447], ["O", 0.8088, 0.8579, 0.876], ["O", 0.8594, 0.5627, 0.729], ["Ga", 0.4682, 0.2191, 0.6809], ["O", 0.5497, 0.2189, 0.9588], ["O", 0.8855, 0.4399, 0.5926], ["Ga", 0.75, 0.5406, 0.6003], ["O", 0.3783, 0.6862, 0.7843], ["O", 0.1107, 0.3658, 0.723], ["O", 0.8487, 0.3998, 0.9824], ["O", 0.3078, 0.7722, 0.4806], ["O", 0.547, 0.3348, 0.6455], ["O", 0.61, 0.4926, 0.5682], ["O", 0.705, 0.5459, 0.6561], ["Ti", 0.7121, 0.7711, 0.8301], ["O", 0.4927, 0.7505, 0.5396]]}, "structure_after_r2scan": {"lattice_angstrom": [[10.88, 0.0, 0.0], [0.0, 10.88, 0.0], [0.0, 0.0, 30.774]], "sites_fractional": [["Si", 0.9736, 0.9793, 0.4406], ["Si", 0.2732, 0.2752, 0.4393], ["Si", 0.0195, 0.5265, 0.4448], ["Si", 0.2337, 0.7227, 0.4397], ["Si", 0.511, 0.0216, 0.4405], ["Si", 0.7287, 0.2149, 0.4417], ["Si", 0.4773, 0.4803, 0.44], ["Si", 0.769, 0.7714, 0.4395], ["Si", 0.1194, 0.377, 0.4002], ["Si", 0.3739, 0.1287, 0.3964], ["Si", 0.1276, 0.8762, 0.4005], ["Si", 0.3724, 0.6192, 0.3951], ["Si", 0.6295, 0.3734, 0.4012], ["Si", 0.8703, 0.1187, 0.3954], ["Si", 0.6199, 0.8753, 0.3986], ["Si", 0.8756, 0.6248, 0.3988], ["Si", 0.9986, 0.2495, 0.3544], ["Si", 0.249, 0.9999, 0.3541], ["Si", 0.0015, 0.7516, 0.3543], ["Si", 0.245, 0.4956, 0.3526], ["Si", 0.5035, 0.2524, 0.3537], ["Si", 0.7449, 0.9957, 0.3521], ["Si", 0.4988, 0.7487, 0.3536], ["Si", 0.7506, 0.4987, 0.3549], ["Si", 0.125, 0.125, 0.3093], ["Si", 0.375, 0.375, 0.3093], ["Si", 0.125, 0.625, 0.3093], ["Si", 0.375, 0.875, 0.3093], ["Si", 0.625, 0.125, 0.3093], ["Si", 0.875, 0.375, 0.3093], ["Si", 0.625, 0.625, 0.3093], ["Si", 0.875, 0.875, 0.3093], ["Si", 0.0, 0.0, 0.2652], ["Si", 0.25, 0.25, 0.2652], ["Si", 0.0, 0.5, 0.2652], ["Si", 0.25, 0.75, 0.2652], ["Si", 0.5, 0.0, 0.2652], ["Si", 0.75, 0.25, 0.2652], ["Si", 0.5, 0.5, 0.2652], ["Si", 0.75, 0.75, 0.2652], ["Si", 0.125, 0.375, 0.221], ["Si", 0.375, 0.125, 0.221], ["Si", 0.125, 0.875, 0.221], ["Si", 0.375, 0.625, 0.221], ["Si", 0.625, 0.375, 0.221], ["Si", 0.875, 0.125, 0.221], ["Si", 0.625, 0.875, 0.221], ["Si", 0.875, 0.625, 0.221], ["Si", 0.0, 0.25, 0.1768], ["Si", 0.25, 0.0, 0.1768], ["Si", 0.0, 0.75, 0.1768], ["Si", 0.25, 0.5, 0.1768], ["Si", 0.5, 0.25, 0.1768], ["Si", 0.75, 0.0, 0.1768], ["Si", 0.5, 0.75, 0.1768], ["Si", 0.75, 0.5, 0.1768], ["Si", 0.125, 0.125, 0.1326], ["Si", 0.375, 0.375, 0.1326], ["Si", 0.125, 0.625, 0.1326], ["Si", 0.375, 0.875, 0.1326], ["Si", 0.625, 0.125, 0.1326], ["Si", 0.875, 0.375, 0.1326], ["Si", 0.625, 0.625, 0.1326], ["Si", 0.875, 0.875, 0.1326], ["Si", 0.9999, 0.0038, 0.0867], ["Si", 0.2438, 0.2535, 0.0882], ["Si", 0.004, 0.5003, 0.0884], ["Si", 0.2544, 0.746, 0.0866], ["Si", 0.5035, 0.9958, 0.0872], ["Si", 0.7506, 0.247, 0.089], ["Si", 0.4985, 0.501, 0.09], ["Si", 0.7488, 0.7532, 0.0885], ["Si", 0.1182, 0.3756, 0.0402], ["Si", 0.3804, 0.1333, 0.048], ["Si", 0.1247, 0.8711, 0.044], ["Si", 0.384, 0.6202, 0.041], ["Si", 0.6221, 0.3731, 0.0485], ["Si", 0.8754, 0.1349, 0.0407], ["Si", 0.6237, 0.8669, 0.0394], ["Si", 0.8804, 0.6303, 0.0469], ["Si", 0.9574, 0.2946, 0.9932], ["Si", 0.2599, 0.0023, 0.0084], ["Si", 0.9749, 0.7724, 0.9994], ["Si", 0.2736, 0.4743, 1.0], ["Si", 0.4832, 0.2739, 0.002], ["Si", 0.7703, 0.9841, 0.001], ["Si", 0.5473, 0.6967, 0.9952], ["Si", 0.7531, 0.4981, 0.0097], ["O", 0.1278, 0.6262, 0.457], ["O", 0.529, 0.9691, 0.908], ["O", 0.3748, 0.3782, 0.4555], ["Ti", 0.6084, 0.6399, 0.523], ["O", 0.3283, 0.3285, 0.7158], ["O", 0.4249, 0.9747, 0.5741], ["O", 0.1041, 0.6634, 0.7192], ["O", 0.3983, 0.2833, 0.5669], ["Ti", 0.1846, 0.615, 0.9059], ["O", 0.0376, 0.9446, 0.6798], ["O", 0.5945, 0.6806, 0.848], ["O", 0.8288, 0.4235, 0.8594], ["Ga", 0.5938, 0.1279, 0.9163], ["O", 0.2831, 0.9955, 0.8994], ["Ti", 0.4248, 0.6789, 0.8408], ["O", 0.1323, 0.3875, 0.5564], ["O", 0.8527, 0.113, 0.6581], ["O", 0.003, 0.722, 0.9504], ["O", 0.06, 0.2576, 0.648], ["O", 0.3622, 0.9217, 0.9819], ["O", 0.3119, 0.5821, 0.8685], ["O", 0.3757, 0.3699, 0.9863], ["O", 0.7095, 0.7191, 0.4848], ["O", 0.6237, 0.4524, 0.7407], ["O", 0.2287, 0.8683, 0.7487], ["Ti", 0.2618, 0.3818, 0.766], ["O", 0.211, 0.7483, 0.6286], ["Ti", 0.8775, 0.1152, 0.5217], ["O", 0.2078, 0.2253, 0.8872], ["O", 0.7568, 0.6832, 0.5664], ["O", 0.0515, 0.6417, 0.5632], ["Ti", 0.7999, 0.2742, 0.8382], ["O", 0.8349, 0.6668, 0.8283], ["O", 0.4939, 0.7353, 0.9476], ["O", 0.4461, 0.9747, 0.4852], ["O", 0.0042, 0.9832, 0.906], ["O", 0.3827, 0.5408, 0.6089], ["Ti", 0.9113, 0.2547, 0.6283], ["Ti", 0.379, 0.8663, 0.5236], ["O", 0.7164, 0.7963, 0.7689], ["Ga", 0.0586, 0.3129, 0.8937], ["O", 0.7987, 0.2312, 0.4892], ["O", 0.3543, 0.647, 0.6984], ["Ga", 0.3631, 0.1185, 0.6001], ["O", 0.4969, 0.0903, 0.6411], ["O", 0.8672, 0.2473, 0.7808], ["O", 0.3962, 0.8326, 0.8602], ["Ti", 0.1573, 0.0765, 0.9161], ["O", 0.6564, 0.5936, 0.984], ["Ga", 0.8466, 0.1792, 0.7211], ["O", 0.9999, 0.4952, 0.7976], ["O", 0.8164, 0.8269, 0.6825], ["Ti", 0.9462, 0.5491, 0.848], ["O", 0.2103, 0.1275, 0.5711], ["Ga", 0.3425, 0.9984, 0.7539], ["O", 0.2116, 0.8587, 0.5488], ["O", 0.4001, 0.347, 0.8028], ["Ti", 0.0334, 0.186, 0.794], ["Ti", 0.549, 0.3253, 0.7701], ["O", 0.1769, 0.0822, 0.9738], ["O", 0.8755, 0.8819, 0.9882], ["Ti", 0.1831, 0.2296, 0.692], ["O", 0.9986, 0.0532, 0.4869], ["Ti", 0.0461, 0.5249, 0.7418], ["O", 0.9477, 0.8705, 0.5965], ["Ti", 0.0755, 0.9611, 0.7415], ["O", 0.6087, 0.9507, 0.8197], ["Ga", 0.852, 0.7518, 0.7341], ["O", 0.7044, 0.9186, 0.6099], ["O", 0.0131, 0.1397, 0.7311], ["Ti", 0.6369, 0.9497, 0.7595], ["Ti", 0.1115, 0.788, 0.5845], ["O", 0.7864, 0.9766, 0.5296], ["Ga", 0.3281, 0.2171, 0.8409], ["O", 0.8781, 0.8678, 0.4537], ["O", 0.8267, 0.3292, 0.6878], ["O", 0.5355, 0.2049, 0.7308], ["O", 0.2423, 0.7621, 0.9249], ["O", 0.6166, 0.1212, 0.4545], ["Ti", 0.2381, 0.261, 0.542], ["O", 0.0649, 0.475, 0.8867], ["O", 0.4818, 0.791, 0.6379], ["Ti", 0.7939, 0.8525, 0.5686], ["O", 0.4894, 0.9437, 0.7345], ["O", 0.0758, 0.0322, 0.7995], ["Ti", 0.3834, 0.8524, 0.9292], ["O", 0.1842, 0.2669, 0.8023], ["O", 0.6466, 0.2794, 0.8122], ["O", 0.0017, 0.2465, 0.9447], ["O", 0.4702, 0.1627, 0.8703], ["O", 0.9717, 0.2203, 0.8521], ["Ti", 0.8961, 0.9417, 0.6533], ["Ga", 0.9747, 0.8113, 0.9], ["Ti", 0.3621, 0.6829, 0.6411], ["O", 0.7364, 0.0381, 0.9521], ["O", 0.0491, 0.6919, 0.8678], ["O", 0.3581, 0.0653, 0.8088], ["O", 0.9159, 0.1829, 0.5746], ["Ga", 0.8353, 0.0232, 0.9031], ["O", 0.2179, 0.5402, 0.7712], ["Ga", 0.5365, 0.9378, 0.6189], ["O", 0.7464, 0.0524, 0.7382], ["Ti", 0.4809, 0.4144, 0.5956], ["O", 0.9646, 0.4824, 0.4926], ["O", 0.215, 0.5257, 0.9551], ["Ti", 0.0048, 0.4871, 0.5504], ["Ti", 0.4665, 0.991, 0.8524], ["O", 0.9696, 0.8486, 0.7579], ["O", 0.7418, 0.1499, 0.8799], ["O", 0.2226, 0.22, 0.4853], ["O", 0.3018, 0.21, 0.6493], ["Ti", 0.7504, 0.4747, 0.7036], ["O", 0.2344, 0.0932, 0.7222], ["O", 0.5261, 0.5438, 0.485], ["Ti", 0.2647, 0.695, 0.7433], ["O", 0.8154, 0.8636, 0.8789], ["O", 0.8722, 0.5803, 0.7277], ["Ga", 0.461, 0.2265, 0.6779], ["O", 0.5564, 0.2259, 0.9602], ["O", 0.8848, 0.4343, 0.5933], ["Ga", 0.7516, 0.5403, 0.5998], ["O", 0.3898, 0.6968, 0.7851], ["O", 0.1063, 0.3709, 0.7263], ["O", 0.8495, 0.4015, 0.9839], ["O", 0.3132, 0.769, 0.4807], ["O", 0.5336, 0.3485, 0.644], ["O", 0.6134, 0.4939, 0.5672], ["O", 0.7102, 0.5546, 0.6561], ["Ti", 0.7192, 0.7776, 0.8334], ["O", 0.5017, 0.7546, 0.5402]]}, "definitions": "The barrier for holes is the channel's valence edge less the insulator's, and that for electrons is the insulator's conduction edge less the channel's. By our own rule, the glass's valence edge passes over one filled level for every 20 anions, which in oxides usually puts it 0.2 to 0.7 eV under the highest, and with nitrogen can put it further. Its conduction edge passes over up to as many empty levels that are spread over fewer than ten atoms.", "run_times": ["r²SCAN and HSE06 on the channel's crystal in our DFT code (8 atoms): 26 s on 16 vCPUs (Intel Xeon).", "melt, quench and vibrations of the glass with PET-MAD, 6 runs (114 atoms): 1,503 to 3,183 s each on 4 vCPUs (AMD EPYC, Intel Xeon).", "r²SCAN relaxation of the glass in our DFT code, 6 runs (114 atoms): 190 to 636 s each on 16 vCPUs (AMD EPYC).", "levels of the glass in our DFT code, once with HSE06 and twice with dielectric-dependent PBE0, 6 runs (114 atoms): 344 to 808 s each on 16 vCPUs (AMD EPYC).", "melt and quench of the insulator on the channel with PET-MAD, 10 runs (218 atoms): 1,131 to 3,279 s each on 16 vCPUs (AMD EPYC).", "r²SCAN relaxation of the stack in our DFT code, 10 runs (218 atoms): 140 to 341 s each on 16 vCPUs (AMD EPYC, Intel Xeon)."]}